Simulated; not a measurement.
{"formula": "CuGaICl3", "space_group": "P1", "property": "electric field gradients and quadrupole couplings", "method": {"name": "r²SCAN+rVV10", "program": "dft", "known_error": "In our tests on 74 crystals, 83 quadrupole couplings of various elements lay typically 10% from the measured ones, and within 25% four times in five, though small ones can be far off."}, "notes": ["The gradients are for atoms at rest. Vzz is the tensor's principal value of largest size. A coupling is the size of eQVzz/h, for the isotope's tabulated quadrupole moment Q (Stone, IAEA, INDC(NDS)-0833, 2021). A site's number counts its element's sites in the structure's order.", "Spin–orbit coupling is left out, which can move the gradients at and beside I. In our tests it moved some heavy elements' by next to nothing, and Bi's in Bi₂Se₃ by over half.", "The remaining notes are on the crystal's structure and ground state.", "r²SCAN binds monovalent Cu in halides too weakly against divalent Cu and the metal, by 0.3 to 0.5 eV for each Cu atom in our tests against measurement. So it makes the real CuCl, CuBr and CuI unstable, and halides with less Cu too stable.", "r²SCAN+rVV10 puts Cu's and Ag's filled d levels too high, so such a compound's gap is typically 1 to 2 eV too narrow, and can close."], "caution": "Some of these results are doubtful; see the notes after them.", "values": {"sites": {"Cu": {"Vzz_1e21_V_per_m2": 0.9, "asymmetry": 0.89, "Vzz_axis": "at 33° to its shortest bond (to Cl)", "isotope": "63Cu", "quadrupole_coupling_size_MHz": 4.81, "highest_NQR_line_MHz": 2.7}, "Ga": {"Vzz_1e21_V_per_m2": -0.9, "asymmetry": 0.45, "isotope": "69Ga", "quadrupole_coupling_size_MHz": 3.73, "highest_NQR_line_MHz": 1.93}, "I": {"Vzz_1e21_V_per_m2": 57.9, "asymmetry": 0.63, "isotope": "127I", "quadrupole_coupling_size_MHz": 964, "highest_NQR_line_MHz": 271}, "Cl1": {"Vzz_1e21_V_per_m2": 15.9, "asymmetry": 0.57, "isotope": "35Cl", "quadrupole_coupling_size_MHz": 31.5, "highest_NQR_line_MHz": 16.6}, "Cl2": {"Vzz_1e21_V_per_m2": 15.7, "asymmetry": 0.62, "isotope": "35Cl", "quadrupole_coupling_size_MHz": 31.0, "highest_NQR_line_MHz": 16.5}, "Cl3": {"Vzz_1e21_V_per_m2": 16.2, "asymmetry": 0.59, "isotope": "35Cl", "quadrupole_coupling_size_MHz": 32.0, "highest_NQR_line_MHz": 16.9}}}, "structure": {"cell": {"a": 5.463, "b": 5.7, "c": 6.365, "alpha": 112.29, "beta": 114.54, "gamma": 91.08}, "sites": [["Cu", "1a", 0, 0, 0], ["Ga", "1a", 0.256, 0.7644, 0.5059], ["I", "1a", 0.8495, 0.3861, 0.2448], ["Cl", "1a", 0.1428, 0.0981, 0.7409], ["Cl", "1a", 0.3708, 0.8841, 0.2612], ["Cl", "1a", 0.6148, 0.6633, 0.7578]], "relaxed_in": "r²SCAN+rVV10", "starting_structure": "a calculated one from the Open Quantum Materials Database"}, "ground_state": {"method": "r²SCAN+rVV10", "program": "dft", "energy_above_hull_meV_per_atom": 12, "magnetic_order": "none"}, "notes_on_the_results": {"notes": ["By Löwdin's projections, Cu's d orbitals hold 9.88 electrons, and dxy + dx²−y² − (dxz + dyz)/2 − dz² is +0.01, with z along the axis of Vzz. These counts move charge from anions to cations, so they compare only between sites with like neighbours, and to about 0.03 electron. A positive imbalance makes Vzz more positive, but uneven p orbitals, which aren't counted, often outweigh it.", "Where the asymmetry is near 1, Vzz's sign and axis say little."]}, "run_times": {"this_property": ["r²SCAN+rVV10 single point with electric field gradients (6 atoms, 294 k-points): 10 s on 16 vCPUs (AMD EPYC).", "r²SCAN+rVV10 single point (6 atoms, 294 k-points): 21 s on 16 vCPUs (Intel Xeon).", "Together these used 8.3 vCPU-minutes."]}}